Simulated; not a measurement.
{"formula": "AgGaS2", "space_group": "I-42d", "property": "the optical frequencies, with the atoms that move in each", "method": {"name": "lattice dynamics at Γ, starting from the crystal as relaxed in rVV10", "program": "VASP 6.6.1", "run_in": "rVV10", "as_run": ["VASP calculated the vibrations at Γ from displacements in rVV10, for the relaxed crystal."], "in_general": "The harmonic frequencies at the zone centre of the primitive cell are calculated in the ground state's own method and magnetic order, for a metal or an insulator. They leave out the longitudinal shift, anharmonicity and the rest of the zone, so they can't show that a crystal is stable. Against 15 or more crystals' measurements, r²SCAN's and HSE06's highest frequency was typically 2 or 3% off, more if soft. Our DFT code gives the force constants, or VASP the forces on displaced atoms, from which our own scripts take them. The scripts impose the crystal's symmetry and the acoustic sum rule, and find the modes."}, "notes": ["VASP calculated the vibrations at Γ from displacements in rVV10, for the relaxed crystal."], "structure": {"cell": {"a": 5.816, "c": 10.57}, "sites": [["Ag", "4a", 0, 0, 0], ["Ga", "4b", 0, 0, 0.5], ["S", "8d", 0.2864, 0.25, 0.125]], "relaxed_in": "rVV10", "starting_structure": "a measured one from the Crystallography Open Database"}, "values": {"lowest_optical_vibration_at_Γ_in_cm⁻¹": 31, "highest_vibration_at_Γ_without_the_longitudinal_shift_in_cm⁻¹": 333}, "notes_on_the_results": {"notes": ["Optical vibrations at Γ in cm⁻¹, each with the element that has the largest share of its kinetic energy: 31 (×2, 80% Ag), 57 (91% Ag), 60 (48% Ag), 92 (×2, 47% Ga), 149 (×2, 60% Ga), 180 (75% Ga), 200 (80% S), 215 (×2, 84% S), 237 (100% S), 272 (100% S), 295 (×2, 60% S), 309 (81% S), 326 (100% S), 331 (82% S), 333 (×2, 83% S). In a polar crystal these are the transverse frequencies.", "Each element's frequency in cm⁻¹, if one of its atoms moved in every primitive cell, all in step, with the other atoms held, as a root mean square over sites and directions: Ag 85, Ga 188 and S 261. The root mean square of all the frequencies at Γ, with the three acoustic ones as zero, is 211 cm⁻¹."]}, "run_times": {"this_calculation": ["VASP, rVV10 forces in one displaced cell for Γ phonons, 24 runs (8 atoms): from 2.9 min (245 k-points) to 12 min (800 k-points) on 16 vCPUs, summing to 2.8 h."]}}